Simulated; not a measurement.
{"formula": "ZrPd3", "space_group": "P6_3/mmc", "property": "dilute substitutional solute", "of": {"solute": "Mn"}, "method": {"name": "r²SCAN supercell, relaxed in a fixed cell and corrected for its strain", "program": "dft", "known_error": "In pure non-magnetic metals, plain r²SCAN missed 22 measured heats of solution by 0.13 eV on average and up to 0.5, 32 changes of volume by 0.6 Å³ and up to 3.8, with transition metals' the worst, and 18 bindings with a vacancy by 0.07 eV and up to 0.2, and all three heats at saturation were 0.3 to 0.7 eV too high; no compound was checked."}, "notes": ["One atom of Mn took the place of one of Zr or Pd in a supercell of 48 atoms that repeats every 9.3 Å, and the atoms were relaxed in the fixed cell. Each of four unlike sites was calculated.", "An element's sites are numbered in the order in which the structure lists them."], "values": {"replaces": "Zr", "site": ["Zr", "2c", "1/3", "2/3", 0.25], "heat_of_solution_from_its_element_eV": -1.81, "chemical_potential_of_the_replaced_atom_for_that_heat_from_its_element_eV": -2.91, "heat_of_solution_at_saturation_eV": -0.55, "change_of_volume_Å3_per_solute_atom": -4.4, "solute_moment_μB": 4.4}, "structure": {"cell": {"a": 5.643, "c": 9.282}, "sites": [["Zr", "2a", 0, 0, 0], ["Zr", "2c", "1/3", "2/3", 0.25], ["Pd", "6g", 0.5, 0, 0], ["Pd", "6h", 0.8304, 0.6608, 0.25]], "relaxed_in": "r²SCAN", "starting_structure": "a measured one from the Crystallography Open Database"}, "ground_state": {"method": "r²SCAN", "program": "dft", "energy_above_hull_meV_per_atom": 0, "magnetic_order": "none"}, "notes_on_the_results": {"notes": ["Its heat of solution on Zr2 is −1.81 eV, counted from antiferromagnetic δ-Mn (space group Im-3m, lower in r²SCAN than its usual form), so dissolving it gives off heat. That is for the growth of the host that favours the solute most, with a chemical potential, counted from the element at 0 K, of −2.91 eV for Zr, in equilibrium with solid ZrPd₅ (structure by analogy). The heat would be −1.41 eV on Zr1, 0.40 eV on Pd2 and 0.54 eV on Pd1, in the growth that favours each. So those differences needn't be site preferences. The Mn prefers the site of Zr2 to that of Pd2 by 3.05 eV where the host is grown poorest in Zr, and the site of Pd2 to that of Zr2 by 0.30 eV where it is poorest in Pd. At saturation the heat on Zr2 is −0.55 eV, with chemical potentials, counted from the elements at 0 K, of −0.78 eV for Mn and −2.43 eV for Zr, in equilibrium with solid Zr₃MnPd₁₂ from Alexandria. That heat depends on how stable solid Zr₃MnPd₁₂ really is, for which only a predicted structure was used. With little or no cost even then, it may dissolve far beyond the dilute limit, or form a compound that isn't listed.", "With the Mn on Zr2, relaxing moves the nearest atoms: 12 Pd by under 0.01 Å. The Mn stays on the site, and as nearest neighbours has 12 Pd at 2.83 Å. By the cell's stress and the host's bulk modulus, each atom of Mn would shrink the crystal by 4.4 Å³, or 28% of a mean atom's volume. The Mn has a moment of 4.38 μB. A real solute's may fluctuate or be screened, which this calculation can't show, and its size and heat depend on it. The cell has a net moment of 4.97 μB, along the solute's.", "On Zr1 the Mn would change the volume by −4.2 Å³, has a moment of 4.35 μB, and has 12 Pd at 2.81 to 2.85 Å. On Pd2 it would change the volume by +1.6 Å³, has a moment of 3.78 μB, and has 8 Pd at 2.66 to 2.91 Å and 4 Zr at 2.90 to 2.98 Å. On Pd1 it would change the volume by +1.7 Å³, has a moment of 3.87 μB, and has 8 Pd at 2.78 Å and 4 Zr at 2.90 to 2.92 Å.", "No site between the atoms was calculated. Each cell was relaxed again after the Mn had been pushed 0.3 Å off its place, so that no symmetry could hold it. That gained no more than 0.02 eV. A lower form may still have been missed. Zero-point motion and the entropy of vibrations are left out."]}, "run_times": {"this_property": ["Choice of a supercell: 3 s on 16 vCPUs (AMD EPYC).", "r²SCAN single point, 11 runs: from 13 s (16 atoms, 756 k-points) to 5.3 min (48 atoms, 252 k-points, spin-polarised) on 16 vCPUs (AMD EPYC), summing to 18 min.", "r²SCAN relaxation in a fixed cell, 16 runs (48 atoms, 3×3×3 k-mesh): from 12 s (3 steps) to 3.4 min (spin-polarised, 5 steps) on 16 vCPUs (AMD EPYC), summing to 21 min.", "Together these used 11 vCPU-hours.", "Its runs, timed or not, include those on the perfect crystal, but not any shared ones behind its elements' energies and its competing phases."]}}